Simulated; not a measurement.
{"formula": "Pd4Cu5Sb", "space_group": "P-1", "property": "orbital make-up of the electronic states", "method": {"name": "r²SCAN, with Löwdin's projections of the states", "program": "our DFT code", "known_error": "In our tests on 61 crystals, our DFT code and VASP agreed within 0.05 eV on a centre and 1 point on a share nine times in ten, but another choice of orbitals often changes a share by 10 to 60% of itself, and typically moves a centre by 0.1 eV, or by 0.3 for an early metal's d and 0.7 for a metal's p."}, "notes": ["Our DFT code projects the states on free atoms' orbitals, made orthogonal by Löwdin's method, and our own script averages over energy, so counts and shares are approximate.", "A shell's centre is the mean energy of the middle 80% of its filled states, over all its element's atoms, and its marks are the means around their 10% and 90% points. Its count includes its share of the bonds, so a formally empty shell has one too.", "Energies are from the Fermi level, and states are counted down to −12 eV, or −17 for Sb 5s and Sb 5p. A shell may have gaps between its marks, so its centre is a mean and needn't be a level. Weight in a distant band can pull a mark far out, and the centre too.", "Densities of states are of both spins, and are converged to about 5%, except beside narrow peaks and in dips. Those at the Fermi level are averaged over about 0.1 eV, so beside a steep edge they take in its tail.", "The rest of the states lies in shells that aren't named, such as most elements' outer s, or in no orbital, as between the atoms. Most metals' empty p shells aren't projected on, so their neighbours' counts and shares take in part of that weight.", "These states are calculated without spin–orbit coupling, which would split Sb 5p."], "values": {"filled_shells": {"Pd 4d": {"electrons_per_atom": 9.4, "centre_eV": -3.2, "lower_mark_eV": -5.1, "upper_mark_eV": -1.2}, "Cu 3d": {"electrons_per_atom": 9.8, "centre_eV": -2.58, "lower_mark_eV": -4.2, "upper_mark_eV": -1.4}, "Sb 5s": {"electrons_per_atom": 1.6, "centre_eV": -10.43, "lower_mark_eV": -11.8, "upper_mark_eV": -2.2}, "Sb 5p": {"electrons_per_atom": 3.4, "centre_eV": -5.03, "lower_mark_eV": -7.0, "upper_mark_eV": -1.0}}, "states_at_the_fermi_level_per_eV_per_atom": 0.28, "mean_states_per_eV_per_atom_in_ranges_from_the_fermi_level": {"−1.5 to 0 eV": 0.9, "−0.3 to 0 eV": 0.33, "0 to 0.3 eV": 0.28, "0 to 1.5 eV": 0.3}, "shares_at_the_fermi_level_percent": {"Pd 4d": 30, "Cu 3d": 19, "Sb 5p": 15, "Sb 5s": 3, "the rest": 33}, "states_at_the_fermi_level_per_eV_per_atom_of_its_element": {"Pd 4d": 0.21, "Cu 3d": 0.11, "Sb 5s": 0.078, "Sb 5p": 0.43}}, "structure": {"cell": {"a": 4.55, "b": 5.397, "c": 6.134, "alpha": 76.42, "beta": 74.17, "gamma": 76.66}, "sites": [["Pd", "2i", 0.1911, 0.8032, 0.6072], ["Pd", "2i", 0.3855, 0.6112, 0.2021], ["Cu", "1a", 0, 0, 0], ["Cu", "2i", 0.2127, 0.2897, 0.5907], ["Cu", "2i", 0.4149, 0.085, 0.204], ["Sb", "1c", 0, 0.5, 0]], "relaxed_in": "r²SCAN", "starting_structure": "a calculated one from the Alexandria database"}, "ground_state": {"method": "r²SCAN", "program": "our DFT code", "energy_above_hull_meV_per_atom": 44, "magnetic_order": "none"}, "notes_on_the_results": {"notes": ["Within 1.5 eV of the Fermi level the density of states, per eV and atom and averaged over about 0.1 eV, is highest (2.21) at the lower end of that range. Within 1.5 eV of the Fermi level it is lowest (0.27) at +1.35 eV."]}, "run_times": {"this_property": ["Our DFT code, r²SCAN single point with density of states (10 atoms, 336 k-points, 2,340-point k-mesh for the density of states): 1.8 min on 16 vCPUs (AMD EPYC)."]}}